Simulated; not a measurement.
{"formula": "GdMnO3", "space_group": "Pnma", "property": "phonon spectrum", "method": {"name": "harmonic phonons by finite displacements in r²SCAN+U", "program": "The DFT code for the forces and phonopy 4.13 for the interpolation, with our own scripts for the force constants and sums", "known_error": "In our tests of r²SCAN on magnetic insulators, mostly with a U, the highest optical frequency at Γ, without any longitudinal shift, was typically 1% from the measured one and at worst 35% (17 crystals), and the entropy, which lacks the spins' part, up to 22% too low (4)."}, "notes": ["The force constants are from frozen waves at 8 distinct wavevectors, on a superlattice that is at least 10 Å across.", "The LO–TO splitting is from Born charges and ε∞ found by perturbation theory with PBEsol+U, on the crystal as relaxed in PBEsol+U, with a U of 3.9 eV on Mn, so the longitudinal modes and the highest frequency are less sure than the rest.", "The optical frequencies at Γ are without the shift of the longitudinal modes.", "The sums over the modes are given whether or not the crystal survives to each temperature, and leave out anharmonicity, thermal expansion and the spins' part.", "The forces are those of its calculated ferrimagnetic order at 0 K.", "An instability between the calculated wavevectors could be missed, as could a weak one to a uniform strain.", "The Debye temperature is that of a Debye spectrum with the same mean frequency, and can lie far from the usual one, which rests on the sound waves.", "The dispersion's lines are in the reciprocal axes of the conventional cell, and run from Γ up to the wave that doubles the primitive cell. A point with * is interpolated, which is least sure for the lowest branches, and can make a real mode imaginary. At ζ = 0 the longitudinal modes have their shift for that direction.", "Wavevectors q are in the reciprocal axes of the conventional cell.", "The remaining notes are on the crystal's structure and ground state.", "In our tests on oxides, the gap in r²SCAN with a U missed measured ones by 0.5 eV on average, and was about as often too wide as too narrow.", "r²SCAN+U can choose the wrong magnetic order, or give one to a crystal that really has none."], "structure": {"cell": {"a": 5.855, "b": 7.462, "c": 5.339}, "sites": [["Gd", "4c", 0.079, 0.25, 0.4832], ["Mn", "4a", 0, 0, 0], ["O", "4c", 0.4665, 0.25, 0.6061], ["O", "8d", 0.176, 0.5513, 0.7061]], "relaxed_in": "r²SCAN+U (U = 1.7 eV on Mn)", "starting_structure": "a measured one from the Crystallography Open Database"}, "values": {"has_imaginary_modes": false, "highest_frequency_cm-1": 654, "optical_frequencies_at_gamma_cm-1": [83, 99, 110, 110, 116, 134, 137, 157, 160, 161, 169, 177, 179, 195, 197, 224, 251, 259, 259, 269, 273, 280, 296, 299, 307, 316, 319, 320, 320, 327, 329, 332, 347, 348, 360, 364, 376, 397, 431, 451, 452, 455, 472, 480, 487, 502, 512, 512, 526, 530, 557, 560, 562, 570, 572, 587, 614], "highest_longitudinal_frequency_at_gamma_cm-1": 654, "frequencies_at_zone_boundary_cm-1": {"q = (0, 1/2, 0)": [71, 71, 75, 75, 105, 105, 113, 113, 125, 125, 136, 136, 178, 178, 187, 187, 214, 214, 230, 230, 255, 255, 263, 263, 282, 282, 306, 306, 310, 310, 321, 321, 330, 330, 353, 353, 359, 359, 406, 406, 429, 429, 454, 454, 467, 467, 483, 483, 492, 492, 517, 517, 539, 539, 547, 547, 594, 594, 648, 648], "q = (1/2, 0, 1/2)": [71, 71, 98, 98, 100, 100, 103, 103, 115, 115, 156, 156, 167, 167, 187, 187, 204, 204, 230, 230, 251, 251, 265, 265, 273, 273, 293, 293, 311, 311, 344, 344, 348, 348, 350, 350, 384, 384, 386, 386, 400, 400, 418, 418, 441, 441, 511, 511, 528, 528, 531, 531, 556, 556, 568, 568, 585, 585, 597, 597], "q = (1/2, 0, 0)": [74, 74, 82, 82, 110, 110, 116, 116, 122, 122, 129, 129, 162, 162, 196, 196, 214, 214, 226, 226, 240, 240, 271, 271, 298, 298, 307, 307, 308, 308, 332, 332, 335, 335, 348, 348, 379, 379, 397, 397, 429, 429, 449, 449, 461, 461, 488, 488, 502, 502, 526, 526, 540, 540, 565, 565, 590, 590, 612, 612], "q = (1/2, 1/2, 0)": [77, 77, 77, 77, 96, 96, 96, 96, 137, 137, 137, 137, 202, 202, 202, 202, 214, 214, 214, 214, 245, 245, 245, 245, 293, 293, 293, 293, 317, 317, 317, 317, 369, 369, 369, 369, 389, 389, 389, 389, 423, 423, 423, 423, 486, 486, 486, 486, 502, 502, 502, 502, 534, 534, 534, 534, 620, 620, 620, 620], "q = (1/2, 1/2, 1/2)": [82, 82, 82, 82, 97, 97, 97, 97, 132, 132, 132, 132, 192, 192, 192, 192, 234, 234, 234, 234, 246, 246, 246, 246, 270, 270, 270, 270, 319, 319, 319, 319, 373, 373, 373, 373, 382, 382, 382, 382, 412, 412, 412, 412, 465, 465, 465, 465, 514, 514, 514, 514, 567, 567, 567, 567, 603, 603, 603, 603], "q = (0, 0, 1/2)": [82, 82, 87, 87, 88, 88, 115, 115, 120, 120, 143, 143, 170, 170, 203, 203, 206, 206, 235, 235, 241, 241, 253, 253, 289, 289, 292, 292, 301, 301, 308, 308, 342, 342, 364, 364, 368, 368, 397, 397, 426, 426, 427, 427, 443, 443, 498, 498, 508, 508, 533, 533, 543, 543, 564, 564, 616, 616, 622, 622], "q = (0, 1/2, 1/2)": [87, 87, 96, 96, 103, 103, 103, 103, 110, 110, 120, 120, 208, 208, 209, 209, 213, 213, 221, 221, 240, 240, 253, 253, 255, 255, 292, 292, 311, 311, 320, 320, 332, 332, 349, 349, 404, 404, 404, 404, 413, 413, 440, 440, 469, 469, 473, 473, 501, 501, 510, 510, 536, 536, 561, 561, 626, 626, 628, 628]}, "dispersion_cm-1": {"(ζ, 0, 0)": {"ζ = 0": [0, 0, 0, 83, 99, 110, 110, 116, 134, 137, 157, 160, 161, 169, 177, 179, 195, 201, 224, 259, 259, 269, 273, 280, 287, 296, 299, 307, 319, 320, 320, 321, 327, 329, 332, 348, 360, 364, 376, 397, 431, 433, 451, 452, 455, 472, 483, 487, 503, 512, 526, 530, 532, 557, 562, 570, 572, 587, 595, 614], "ζ = 1/4*": [43, 49, 70, 85, 92, 111, 112, 119, 126, 133, 134, 148, 161, 166, 189, 196, 198, 202, 218, 251, 252, 256, 277, 278, 287, 288, 303, 311, 314, 314, 326, 331, 331, 333, 338, 348, 365, 374, 386, 401, 427, 430, 441, 453, 464, 473, 477, 500, 507, 509, 516, 521, 531, 556, 562, 569, 578, 594, 598, 615], "ζ = 1/2": [74, 74, 82, 82, 110, 110, 116, 116, 122, 122, 129, 129, 162, 162, 196, 196, 214, 214, 226, 226, 240, 240, 271, 271, 298, 298, 307, 307, 308, 308, 332, 332, 335, 335, 348, 348, 379, 379, 397, 397, 429, 429, 449, 449, 461, 461, 488, 488, 502, 502, 526, 526, 540, 540, 565, 565, 590, 590, 612, 612]}, "(0, ζ, 0)": {"ζ = 0": [0, 0, 0, 83, 99, 110, 110, 116, 134, 137, 157, 160, 169, 175, 177, 195, 195, 197, 224, 251, 259, 259, 269, 273, 280, 296, 299, 307, 316, 319, 320, 320, 327, 329, 332, 347, 348, 360, 376, 397, 431, 451, 452, 452, 455, 472, 480, 487, 503, 512, 512, 526, 530, 557, 560, 562, 572, 587, 614, 654], "ζ = 1/4*": [37, 39, 67, 87, 100, 101, 105, 120, 127, 129, 149, 151, 176, 177, 178, 194, 199, 207, 222, 247, 258, 259, 260, 278, 281, 283, 297, 306, 312, 313, 318, 329, 331, 332, 340, 347, 358, 366, 389, 389, 432, 446, 452, 454, 454, 477, 481, 486, 497, 505, 506, 529, 530, 546, 551, 553, 587, 590, 629, 654], "ζ = 1/2": [71, 71, 75, 75, 105, 105, 113, 113, 125, 125, 136, 136, 178, 178, 187, 187, 214, 214, 230, 230, 255, 255, 263, 263, 282, 282, 306, 306, 310, 310, 321, 321, 330, 330, 353, 353, 359, 359, 406, 406, 429, 429, 454, 454, 467, 467, 483, 483, 492, 492, 517, 517, 539, 539, 547, 547, 594, 594, 648, 648]}, "(0, 0, ζ)": {"ζ = 0": [0, 0, 0, 83, 99, 110, 110, 117, 134, 137, 157, 160, 161, 169, 179, 193, 195, 197, 251, 259, 259, 264, 269, 273, 280, 296, 300, 307, 316, 320, 320, 327, 329, 332, 332, 347, 348, 360, 364, 376, 411, 431, 451, 455, 472, 480, 487, 497, 511, 512, 512, 526, 530, 560, 562, 570, 572, 587, 614, 634], "ζ = 1/4*": [46, 50, 87, 88, 95, 105, 108, 112, 126, 128, 136, 154, 162, 177, 187, 192, 206, 208, 241, 245, 246, 256, 265, 270, 277, 294, 298, 301, 303, 307, 308, 318, 337, 349, 349, 354, 357, 366, 376, 380, 419, 422, 433, 458, 463, 464, 479, 506, 513, 521, 523, 523, 524, 551, 561, 568, 596, 598, 620, 632], "ζ = 1/2": [82, 82, 87, 87, 88, 88, 115, 115, 120, 120, 143, 143, 170, 170, 203, 203, 206, 206, 235, 235, 241, 241, 253, 253, 289, 289, 292, 292, 301, 301, 308, 308, 342, 342, 364, 364, 368, 368, 397, 397, 426, 426, 427, 427, 443, 443, 498, 498, 508, 508, 533, 533, 543, 543, 564, 564, 616, 616, 622, 622]}}, "density_of_states": {"bin_width_cm-1": 40, "percent_of_modes": [0, 3, 11, 5, 6, 7, 9, 9, 8, 7, 6, 5, 7, 7, 4, 5, 0]}, "mean_frequency_cm-1": 326, "mean_frequency_by_element_cm-1": {"Gd": 131, "Mn": 285, "O": 405}, "debye_temperature_of_the_mean_frequency_K": 626, "widest_gap_cm-1": 0, "zero_point_energy_meV_per_atom": 60.6, "vibrational_free_energy_meV_per_atom": {"50 K": 60, "100 K": 59, "200 K": 49, "298 K": 32, "600 K": -58, "1000 K": -234}, "vibrational_entropy_J_per_K_mol_atoms": {"50 K": 1.3, "100 K": 5.0, "200 K": 13.3, "298 K": 20.5, "600 K": 35.8, "1000 K": 48.1}, "isochoric_heat_capacity_J_per_K_mol_atoms": {"50 K": 3.0, "100 K": 8.1, "200 K": 16.0, "298 K": 19.9, "600 K": 23.5, "1000 K": 24.4}, "isochoric_specific_heat_at_298_K_J_per_g_K": 0.382, "mean_on_site_force_constant_N_per_m": {"Gd": 203, "Mn": 321, "O": 170}, "rms_displacement_along_one_axis_at_298_K_Å": {"Gd": 0.068, "Mn": 0.064, "O": 0.077}, "rms_displacement_along_one_axis_at_0_K_Å": {"Gd": 0.031, "Mn": 0.037, "O": 0.055}, "rms_displacement_by_axis_at_298_K_Å": {"Gd": {"a": 0.065, "b": 0.069, "c": 0.07}, "Mn": {"a": 0.071, "b": 0.059, "c": 0.061}, "O": {"a": 0.08, "b": 0.076, "c": 0.075}}}, "measured": ["Measured: Debye temperature 474 K (calorimetric, approximate, from low-temperature specific heat).", "Measured: Debye temperature 474 K (orthorhombic, 300 K)."], "ground_state": {"method": "r²SCAN+U", "program": "dft", "energy_above_hull_meV_per_atom": 0, "magnetic_order": "ferrimagnetic"}, "notes_on_the_results": {"notes": ["The zone's boundary is listed only where a wave doubles the cell. The softest mode there has 72% of its kinetic energy on Gd, 15% on Mn and 13% on O, and moves the atoms mostly along c. Gd moves furthest.", "The spectrum has no gap wider than 6 cm⁻¹."]}, "run_times": {"this_property": ["r²SCAN+U single point, 81 runs (spin-polarised): from 42 s (20 atoms, 256 k-points) to 8.1 min (40 atoms, 128 k-points) on 16 vCPUs, summing to 4.5 h.", "PBEsol+U single point, 5 runs (20 atoms, spin-polarised): from 13 s (24 k-points, light settings) to 42 s (160 k-points) on 4 vCPUs (Intel Xeon), summing to 1.9 min.", "PBEsol+U single point (20 atoms, 192 k-points, spin-polarised): 23 s on 16 vCPUs (AMD EPYC).", "PBEsol+U search for the lowest filling of the orbitals, 2 runs (20 atoms, 18 k-points, spin-polarised, light settings): 17 to 24 s each on 4 vCPUs (Intel Xeon).", "PBEsol+U relaxation (20 atoms, 72 k-points, spin-polarised, 7 steps): 28 s on 16 vCPUs (Intel Xeon).", "PBEsol+U single point with band energies, 2 runs (20 atoms, 160 k-points, spin-polarised): 27 s (bands at 126 k-points) and 27 s (bands at 9 k-points) on 16 vCPUs (Intel Xeon).", "PBEsol+U DFPT permittivity and Born charges with their ground state (20 atoms, 160 k-points, further k-points of its own for the field's response, spin-polarised): 84 s on 16 vCPUs (AMD EPYC).", "phonopy, phonon spectrum and thermal properties from given force constants (20 atoms): 5 s on 4 vCPUs (AMD EPYC).", "phonopy, phonon density of states from given force constants (20 atoms): 2 s on 4 vCPUs (AMD EPYC).", "phonopy, phonon dispersion from given force constants (20 atoms): 2 s on 4 vCPUs (AMD EPYC).", "Together these used 73 vCPU-hours."]}}